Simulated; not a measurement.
{"formula": "Cs3NaCr2O8", "space_group": "P-3m1", "property": "lattice thermal conductivity", "of": {"temperature_K": 600}, "method": {"name": "the phonons' Boltzmann equation with three-phonon, four-phonon and isotope scattering, and wave-like tunnelling between branches, on forces from r²SCAN", "program": "The DFT code, phono3py 4.13 and FourPhonon 1.3, with our own scripts for the force constants", "known_error": "In our tests near 300 K, some in PBEsol, crystals that were too anharmonic for this method or had imaginary modes came out at 0.3 to 4 times the measured value."}, "notes": ["The crystal is taken as perfectly ordered, and any mixing of its elements on one kind of site, as in a solid solution, would usually lower the conductivity, and greatly if their masses differ widely.", "An element's sites are numbered in the order in which the structure lists them.", "Wavevectors q are in the reciprocal axes of the conventional cell.", "The remaining notes are on the crystal's structure and ground state.", "In a chromate or an alkali metal's vanadate, the gap in r²SCAN can be too wide, as four were by 15 to 23% in our tests."], "caution": "Some of these results are doubtful; see the notes after them.", "values": {"conductivity_W_per_m_K": null}, "structure": {"cell": {"a": 6.166, "c": 8.122}, "sites": [["Cs", "1a", 0, 0, 0], ["Cs", "2d", "1/3", "2/3", 0.3218], ["Na", "1b", 0, 0, 0.5], ["Cr", "2d", "1/3", "2/3", 0.7551], ["O", "2d", "1/3", "2/3", 0.9549], ["O", "6i", 0.1878, 0.8122, 0.6858]], "relaxed_in": "r²SCAN", "starting_structure": "a calculated one, made by putting other elements into a structure from the Materials Project or the Crystallography Open Database and relaxing it with the learned potential PET-OMat"}, "ground_state": {"method": "r²SCAN", "program": "dft", "energy_above_hull_meV_per_atom": 4, "magnetic_order": "none"}, "notes_on_the_results": {"notes": ["The conductivity isn't settled, since at 600 K the calculated widths of its phonons are on average 60.5% of their frequencies, counting none as over 100%, and we trust this perturbation theory only up to 8%. Without four-phonon scattering, whose calculated rates are unsure once they are so high, the mean width would be 18.3%. The fitted force constants give no imaginary phonon.", "The solution itself came to 0.73 W/(m K), as a mean over directions. That and the figures below may be far off, and count as no values. In our tests, crystals that were too anharmonic mostly came out at 0.4 to 0.9 times their measured conductivities, but CuI at 4 times. The force constants were fitted to the forces in 86 randomly displaced supercells, with Born charges found by perturbation theory with r²SCAN.", "By direction, the solution came to 0.66 W/(m K) in the plane of a and b, and 0.87 along c.", "The heat capacity is 2.00 MJ/(m³ K). In displacements as large as classical thermal motion's, the cubic forces are 22% of the harmonic ones. The strongest bonds set that figure, which says little of a loosely held atom. Over all the modes, most of which carry little heat, the phonons' widths are on average 60.5% of their frequencies, and would be 18.3% without four-phonon scattering. Four-phonon collisions make 70% of the scattering of those that carry the heat.", "Half of the heat is carried by phonons below 47 cm⁻¹, and nine tenths below 401, in a spectrum that reaches 994 and whose widest gap runs from 410 to 883. Half is carried by free paths of over 0.28 nm, in modes that hold 1.3% of the heat capacity. Half is carried by phonons that are faster than 1.5 km/s, and half by those that live longer than 0.21 ps. These medians follow whichever modes still carry the heat, so more scattering can raise them.", "By frequency, in steps of 100 cm⁻¹ from zero, the shares of the heat are 75, 10, 0, 4, 4, 0, 0, 0, 1 and 6%. By branch, counted from the lowest at each wavevector, the first 6 carry 14, 17, 11, 11, 9 and 3%, and the other 36 together 35%.", "These are the 8 modes with the largest shares of the heat on this mesh of 567 wavevectors, each with its number of equivalent wavevectors, its frequency, speed and lifetime, and their joint share: branch 2 at q = (1/9, 0, 1/7), ×6, 21 cm⁻¹, 2.1 km/s, 1.0 ps, 3.9%; branch 3 at q = (0, 0, 1/7), ×2, 23 cm⁻¹, 3.8 km/s, 0.78 ps, 3.3%; branch 1 at q = (1/9, 0, 0), ×6, 11 cm⁻¹, 1.5 km/s, 1.6 ps, 3.3%; branch 1 at q = (0, 0, 1/7), ×2, 9 cm⁻¹, 1.5 km/s, 5.2 ps, 3.3%; branch 2 at q = (0, 0, 1/7), ×2, 9 cm⁻¹, 1.5 km/s, 5.2 ps, 3.3%; branch 2 at q = (0, 1/9, 1/7), ×6, 21 cm⁻¹, 2.1 km/s, 0.80 ps, 2.8%; branch 3 at q = (1/9, 0, 0), ×6, 24 cm⁻¹, 3.0 km/s, 0.30 ps, 2.7%; branch 3 at q = (0, 1/9, 1/7), ×6, 29 cm⁻¹, 3.1 km/s, 0.34 ps, 2.6%. The modes nearest Γ also stand for the longer waves that the mesh misses, so their shares, and those of the lowest frequencies, depend on the mesh. The four-phonon rates are sampled at random, so the lifetime and share of a mode that is scattered mostly that way can be far off.", "It would be 27% higher without four-phonon scattering, the same with one isotope of each element, and the same by relaxation times. Tunnelling between modes gives 96% of it, or 0.70 W/(m K), which is left out of the shares of the heat above. In grains of 100 nm, whose walls scatter every phonon, it is 0.73 W/(m K), or 100% as much. That includes 0.70 W/(m K) of tunnelling, which was calculated again with the walls' scattering added to the modes' widths. Of the heat in those grains, tunnelling aside, half is carried below 48 cm⁻¹ and nine tenths below 401, and the lowest three branches carry 41%. With tunnelling, the conductivity within such a grain is 0.66 W/(m K) along a, 0.66 along b and 0.87 along c. Tunnelling isn't calculated again for the mean values without four-phonon scattering and with one isotope of each element, but is held at 0.70 W/(m K).", "By the fitted force constants, the lowest optical mode at Γ is 36 cm⁻¹, moving the atoms mostly perpendicular to c, with 75% of its kinetic energy on Cs (70% on Cs1) and 19% on O (13% on O1); and the lowest mode of the waves that double the cell, at A, is 27 cm⁻¹, moving the atoms mostly perpendicular to c, with 89% of its kinetic energy on Cs (76% on Cs1 and 13% on Cs2). Under 40 cm⁻¹ the fit can be off by tens of cm⁻¹, and can hide a weak instability. A mode can be low because its atoms are heavy, so these shares needn't show which atom is held most loosely.", "At 600 K its phonons are strongly damped. Heat then also shifts their frequencies, which is left out, and can change the value by a third or more. The widths and the four-phonon share may be too high, and the conductivity too low, since the crystal has stiff bonds, with phonons up to 994 cm⁻¹, and where such bonds swing, as in a molecular ion, this method can overstate four-phonon scattering.", "A separate calculation of its harmonic spectrum, by frozen waves, found no imaginary mode at its own wavevectors."]}, "run_times": {"this_property": ["Drawing of randomly displaced supercells: 1 s on 4 vCPUs (AMD EPYC).", "r²SCAN single point, 38 runs: from 5 s (70 atoms, 4 k-points) to 29 s (70 atoms, 2×2×2 k-mesh) on 16 vCPUs, summing to 8.6 min.", "r²SCAN single point, 52 runs: from 7 s (42 atoms, 4 k-points) to 88 s (42 atoms, 2×2×2 k-mesh) on 4 vCPUs, summing to 26 min.", "r²SCAN DFPT permittivity and Born charges with their ground state (14 atoms, 36 k-points, further k-points of its own for the field's response): 8 s on 16 vCPUs (AMD EPYC).", "phono3py and FourPhonon, phonon Boltzmann transport with three-phonon scattering and randomly sampled four-phonon processes, after a fit of force constants to given forces (14 atoms, 567 three-phonon q-points): 2.9 min on 16 vCPUs (AMD EPYC).", "Together these used 4.8 vCPU-hours."]}}